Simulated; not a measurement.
{"formula": "Ba4PdZn3", "space_group": "Pmm2", "property": "Bader charges", "method": {"name": "r²SCAN, with Bader's analysis of the density", "program": "our DFT code", "known_error": "In our tests on over 100 crystals, our DFT code's and VASP's mean charges of an element differed by 0.01 e in the median, and by about 0.3 e at most, in perchlorates, where our DFT code's match a calculation with all the electrons."}, "notes": ["Sites are numbered by element in the order of the structure's list, and are given only where an element's atoms differ by 0.05 e or more.", "A Bader charge is not an oxidation state: in a salt it's usually smaller, and in an alloy it also counts how the atoms share the space.", "Our own script averages the atoms' charges, and gives any maximum of the density on a bond between two like atoms of a non-metal or metalloid to those atoms.", "Electrons between the atoms, as in an electride, count as an atom's unless the density has a maximum there."], "values": {"mean_charges_e": {"Ba": 1.02, "Pd": -1.4, "Zn": -0.9}, "charges_of_unlike_sites_e": {"Zn1": -0.99, "Zn2": -0.71, "Zn3": -1.01}, "mean_basin_volumes_Å3": {"Ba": 34.8, "Pd": 36.3, "Zn": 33.8}}, "structure": {"cell": {"a": 4.73, "b": 4.766, "c": 12.274}, "sites": [["Ba", "1a", 0, 0, 0], ["Ba", "1b", 0, 0.5, 0.4799], ["Ba", "1c", 0.5, 0, 0.7081], ["Ba", "1d", 0.5, 0.5, 0.2087], ["Pd", "1a", 0, 0, 0.301], ["Zn", "1b", 0, 0.5, 0.8024], ["Zn", "1c", 0.5, 0, 0.3977], ["Zn", "1d", 0.5, 0.5, 0.9056]], "relaxed_in": "r²SCAN", "starting_structure": "a calculated one from the Alexandria database"}, "ground_state": {"method": "r²SCAN", "program": "our DFT code", "energy_above_hull_meV_per_atom": 33, "magnetic_order": "none"}, "run_times": {"this_property": ["Our DFT code, r²SCAN single point with Bader charges (8 atoms, 336 k-points): 50 s on 4 vCPUs (AMD EPYC)."]}}